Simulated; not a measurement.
{"film": "amorphous In–Ga–Zn oxide (In:Ga:Zn = 1:2:1)", "defect": "one added H", "method": "Plane-wave PAW DFT in VASP 6.6.1, with the potentials In_d, Ga_d_GW, Zn, O and H, at 450 eV, in a periodic amorphous cell of about 72 metal atoms, made self-consistent at the one k-point (¼, ¼, ¼). Each run begins with a rough one in PBEsol, which in a charged cell gives a BRMIX warning, as it starts from neutral atoms. Every run is a single point at a structure that r²SCAN relaxed in our DFT code, in a cell that a learned potential had quenched. A defect's structure is a minimum from a search about one site. It needn't be the lowest there, nor its charge the stable one. The cell has one defect for about 100 O, and a uniform background cancels any charge. Its O are matched to the perfect film's by the least movement, which also names any vacant site, and a distance from the defect is from the nearest of that site and its H. The O K edge is the absorption of X-rays by one O's 1s electron, in the dipole approximation, as the mean of three polarisations. The cell is made self-consistent, without spin, with a whole 1s electron or half of one taken from that O and from the cell, in the meta-GGA r²SCAN or LAK. With that density held, the empty levels are found at four special k-points. A line's energy is its level, plus the cost in total energy of the whole hole in the same functional, plus one constant for each method, which puts crystalline ZnO's highest peak at 537.6 eV, the median of seven published spectra, which span 1.1 eV. Lines are Gaussians, 1 eV wide at half height, and there are no vibrations or excitations of a second electron. Everything is for 528 to 548 eV. The edge is where the cross-section first reaches 0.25 Mb, the mean energy is weighted by it, and a peak is a maximum that stands out by 3% of the highest. An initial-state shift is the depth of r²SCAN's 1s level with no hole, less the mean in the perfect cell. For that, the levels of the half of the atoms that lie furthest from the defect are aligned with the perfect cell's. The O is the hydroxyl's, or at a vacancy the one within 4 Å whose level the vacancy changes most, up or down. It's compared with the O at the same site of the perfect film. A film's spectrum would be the mean over all its O. The initial-state shifts aren't corrected for the charged defect's periodic images or background. In, Ga and Zn count as bonded to O within 2.65, 2.35 and 2.5 Å, and to H within 2.45, 2.2 and 2.25, and H to O within 1.3.", "film's_making": "The film is modelled by 8 cubic, periodic and stoichiometric cells of 171 atoms, with no surface and no hydrogen of their own. A learned potential cooled each from a melt, at 10 K/ps from 1,900 to 700 K, at no pressure. r²SCAN relaxed the cells to zero pressure, though a cube keeps a shear stress of about 1 GPa, and aged them: it put a vacancy (neutral, and +2) or a proton at each O, or a hydride beside each metal atom, relaxed, undid that and relaxed again, and kept any form that was over 0.04 eV lower with no O–O or metal–metal bond. A wider search can still find lower ones. A sputtered or ALD film isn't made so, and its structure may differ.", "known_errors": "At three sites in r²SCAN with a whole hole, a 3×3×3 mesh in place of the four k-points changed the cross-section by 1% on average, and moved the edge and peaks by at most 0.1 eV, though a faint peak can come or go. No larger cell was tried, and no second code has repeated a spectrum.", "lab_check": "Six measured peaks of crystalline β-Ga₂O₃, In₂O₃ and Mg(OH)₂ were compared with our nearest ones. On the scale that we had fixed beforehand, from the highest peaks of ZnO and MgO, r²SCAN's with a whole hole were 1.0 eV off on average, or 30% of the peaks' spacing, which misses our bar of 15%. That matched different peaks of MgO, so after seeing the spectra we set the scale here on ZnO alone. On it the miss is 0.5 eV (15%) with a whole hole in either functional, which is no fresh test. Half a hole does as well on the oxides, but gives no separate first peak in the hydroxide. The heights weren't checked, and we found no measured spectrum of a film like these or of a defect.", "series": "O K edges: added H atoms in amorphous In–Ga–Zn oxide (In:Ga:Zn = 1:2:1)", "cell": {"name": "cell 1, site 142", "atoms_with_no_defect": "In18 Ga36 Zn18 O99", "side_Å": 12.86, "film's_density_g/cm³": 5.66}, "charge": "+1", "hydrogen_is": "a hydroxyl", "atoms_within_4_Å_of_the_defect_or_described_below,_by_their_numbers_in_this_cell,_xyz_in_Å": "H 171: 0.00 0.00 0.00; O 95: -0.76 0.37 0.48; O 166: 1.47 -1.21 -0.44; Zn 58: -1.78 0.91 -1.18; O 78: -0.13 1.27 -2.04; Ga 33: 0.99 -1.92 1.22; In 8: -0.19 1.19 2.45; Zn 54: -2.10 -1.07 1.45; O 142: 1.20 -0.49 2.46; O 94: -0.72 -2.32 1.49; Ga 49: 1.29 2.27 -1.51; O 91: 2.55 1.86 -0.14; In 6: 3.21 -0.06 0.14; Ga 27: 1.26 -2.15 -2.12; O 134: 0.49 2.99 1.63; O 108: -2.28 0.53 2.57; O 123: -2.75 -0.64 -2.04; Zn 55: 0.11 0.37 -3.73; O 141: 1.53 -0.88 -3.38; O 107: -3.59 1.33 -0.31; O 146: -0.33 -3.03 -2.37; Ga 23: -0.90 3.73 0.58; O 125: 0.40 3.84 -0.95", "about_this_form": ["The film doesn't go back once this defect is undone, so its changes include a lasting rearrangement."], "O": "atom 95", "is": "a hydroxyl's O", "neighbours_(and_how_many_O_each_metal_has)": "Zn at 2.02 Å (5 O), Zn at 2.19 Å (4 O), In at 2.21 Å (5 O); H at 0.978 Å", "from_the_defect_Å": 0.98, "in_the_perfect_film": "Ga at 2.00 Å (5 O), Zn at 2.09 Å (4 O), Ga at 2.10 Å (5 O), In at 2.10 Å (5 O)", "moved_from_there_Å": 1.4, "initial-state_shift_in_r²SCAN_eV": 0.62, "of_which_the_change_from_the_perfect_film_eV": 0.67, "absorption_in_the_perfect_film": {"cross-section_in_Mb_at_every_0.5_eV_from_528_eV": {"r²SCAN, whole hole": "0.00 0.00 0.00 0.00 0.00 0.03 0.10 0.21 0.32 0.51 0.76 0.94 1.10 0.95 0.63 0.53 0.58 0.58 0.55 0.55 0.56 0.60 0.67 0.71 0.78 0.92 0.95 0.84 0.70 0.65 0.62 0.54 0.41 0.31 0.27 0.24 0.24 0.24 0.23 0.22 0.23", "r²SCAN, half a hole": "0.00 0.00 0.00 0.00 0.01 0.05 0.13 0.22 0.37 0.59 0.75 0.87 1.07 1.04 0.77 0.70 0.70 0.66 0.62 0.58 0.59 0.64 0.68 0.74 0.91 1.07 1.13 1.06 0.98 0.95 0.89 0.71 0.50 0.40 0.34 0.31 0.31 0.28 0.27 0.27 0.28", "LAK, whole hole": "0.00 0.00 0.00 0.00 0.01 0.04 0.12 0.22 0.33 0.54 0.77 0.92 1.04 0.87 0.58 0.53 0.58 0.57 0.54 0.52 0.52 0.56 0.64 0.68 0.75 0.88 0.92 0.81 0.68 0.64 0.62 0.54 0.40 0.30 0.27 0.25 0.24 0.24 0.23 0.22 0.24"}, "peaks_in_eV_(and_Mb)": {"r²SCAN, whole hole": "534.0 (1.10), 536.2 (0.59), 540.8 (0.95)", "r²SCAN, half a hole": "534.2 (1.11), 540.9 (1.13)", "LAK, whole hole": "534.0 (1.04), 536.1 (0.59), 540.8 (0.93)"}, "edge_eV": {"r²SCAN, whole hole": 531.7, "r²SCAN, half a hole": 531.64, "LAK, whole hole": 531.67}, "mean_energy_eV": {"r²SCAN, whole hole": 538.63, "r²SCAN, half a hole": 538.92, "LAK, whole hole": 538.62}}, "absorption_with_the_defect": {"cross-section_in_Mb_at_every_0.5_eV_from_528_eV": {"r²SCAN, whole hole": "0.00 0.00 0.00 0.00 0.00 0.00 0.00 0.00 0.01 0.04 0.09 0.19 0.41 0.74 0.93 0.97 1.05 1.17 1.25 1.09 0.95 0.93 0.95 0.88 0.72 0.69 0.70 0.65 0.57 0.49 0.40 0.35 0.32 0.33 0.33 0.37 0.45 0.46 0.42 0.39 0.43", "r²SCAN, half a hole": "0.00 0.00 0.00 0.00 0.00 0.00 0.00 0.01 0.03 0.07 0.11 0.21 0.39 0.59 0.71 0.71 0.68 0.77 0.89 0.93 0.92 0.97 1.15 1.29 1.22 1.08 1.03 0.99 0.85 0.67 0.55 0.45 0.39 0.37 0.40 0.48 0.55 0.55 0.49 0.47 0.52", "LAK, whole hole": "0.00 0.00 0.00 0.00 0.00 0.00 0.00 0.00 0.01 0.04 0.08 0.18 0.39 0.73 0.96 1.03 1.13 1.17 1.19 1.07 0.91 0.88 0.88 0.82 0.68 0.65 0.66 0.64 0.57 0.49 0.41 0.35 0.32 0.32 0.32 0.36 0.43 0.47 0.43 0.39 0.42"}, "peaks_in_eV_(and_Mb)": {"r²SCAN, whole hole": "536.9 (1.25), 546.3 (0.47)", "r²SCAN, half a hole": "539.5 (1.29), 546.2 (0.56)", "LAK, whole hole": "536.9 (1.19), 546.4 (0.47)"}, "edge_eV": {"r²SCAN, whole hole": 533.68, "r²SCAN, half a hole": 533.62, "LAK, whole hole": 533.72}, "mean_energy_eV": {"r²SCAN, whole hole": 539.46, "r²SCAN, half a hole": 540.13, "LAK, whole hole": 539.44}}, "change_from_the_perfect_film_eV": {"edge": {"r²SCAN, whole hole": 1.98, "r²SCAN, half a hole": 1.98, "LAK, whole hole": 2.05}, "mean energy": {"r²SCAN, whole hole": 0.82, "r²SCAN, half a hole": 1.21, "LAK, whole hole": 0.82}}, "run_times": ["r²SCAN ground state, with core levels and field gradients, in VASP, 2 runs (171 to 172 atoms): 694 to 1,080 s each on 16 vCPUs (AMD EPYC, Intel Xeon).", "r²SCAN single point with a core hole, and its absorption at that density, in VASP, 2 runs (171 to 172 atoms): 2,120 to 2,656 s each on 16 vCPUs (AMD EPYC).", "r²SCAN single point with half a core hole, and its absorption at that density, in VASP, 2 runs (171 to 172 atoms): 2,025 to 2,989 s each on 16 vCPUs (AMD EPYC, Intel Xeon).", "LAK single point with a core hole, and its absorption at that density, in VASP, 2 runs (171 to 172 atoms): 2,270 to 2,673 s each on 16 vCPUs (AMD EPYC, Intel Xeon).", "LAK ground state, with core levels and field gradients, in VASP, 2 runs (171 to 172 atoms): 845 to 846 s each on 16 vCPUs (AMD EPYC)."]}